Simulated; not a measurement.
{"formula": "AgCuCdSiS4", "space_group": "I-4", "property": "point defect", "of": {"defect": "Mg on Cu's site"}, "method": {"name": "HSE06 supercell at one k-point, with the atoms held where r²SCAN left them after a search in PBEsol, and corrected for its size", "program": "VASP 6.6.1, with our DFT code for the band gap and the permittivities, and pydefect 0.10.1 for the correction", "known_error": "Twenty donors' levels were 0.13 eV from measured ones on average, but the eight deeper than 0.1 eV were 0.3 off and the worst 1.2."}, "notes": ["Charges from +1 to −1 were calculated, in a supercell of 48 atoms whose images lie 10.3 Å apart. There, at one mean-value k-point, away from Γ, VASP relaxed ten defect structures with PBEsol, and then, with r²SCAN, the best at each charge that the defect held. A relaxation stops, often at its first step in the second functional, once it is predicted to gain under 4 meV more in the first or 8 meV in the second, and that gain is counted. One that runs out of steps may have up to 50 meV left. The size correction (after Kumagai and Oba) uses a static permittivity of 8.5 to 9.9 by axis.", "Only the nearest neighbours are listed, so longer bonds may be left out.", "A shallow level's depth isn't the hybrid's own, since the model takes its mass and permittivity from the study in r²SCAN.", "The remaining notes are on the crystal's structure and ground state.", "r²SCAN puts Cu's and Ag's filled d levels too high, so such a compound's gap is typically 0.6 to 1.1 eV too narrow, and can close."], "caution": "Some of these results are doubtful; see the notes after them.", "values": {"host_band_gap_eV": 2.12, "stable_charges": [1, 0], "transition_levels": [{"charges": "+1/0", "above_valence_band_eV": 2.08, "below_conduction_band_eV": 0.03, "kind": "shallow donor"}]}, "structure": {"cell": {"a": 5.555, "c": 10.663}, "sites": [["Ag", "2a", 0, 0, 0], ["Cu", "2b", 0, 0, 0.5], ["Cd", "2c", 0, 0.5, 0.25], ["Si", "2d", 0, 0.5, 0.75], ["S", "8g", 0.1992, 0.2644, 0.6291]], "relaxed_in": "r²SCAN", "starting_structure": "a calculated one from the Open Quantum Materials Database"}, "ground_state": {"method": "r²SCAN", "program": "our DFT code", "energy_above_hull_meV_per_atom": 11, "magnetic_order": "none"}, "notes_on_the_results": {"notes": ["VASP then ran HSE06 on two of the defect's structures and on the perfect cell, with the atoms held. Those are the states that were stable in r²SCAN or might become so, and the hybrid hasn't tested any other charge. The valence-band top is the perfect cell's highest level, moved by r²SCAN's step from its k-point to the true top, and the gap of 2.1 eV is HSE06's by our DFT code.", "As the Fermi level rises through the gap, the defect's charge goes from +1 to 0. (+1/0) is shallow: no deeper state of its electron was found, and a hydrogen-like model with a calculated band mass of 0.22 free-electron masses binds it by roughly 0.034 eV. No negative state was found to be stable in the gap.", "Counting from the valence-band top, the study from r²SCAN's energies, in the same gap, has (+1/0) shallow, about 0.034 eV from the conduction-band bottom by a hydrogen-like model.", "At a charge of +1, it has 4 S at 2.41 Å, where Cu had 4 S at 2.30 Å.", "In HSE06 some of the charge is in a band at a charge of 0, so that state is left out.", "At a charge of −1 the extra electrons spread widely from each of the search's usual starting structures that settled in PBEsol, whose conduction band lies too low. So four distorted starting structures were relaxed again at a k-point where that band lies 0.45 eV higher. The lowest structure that kept those electrons localised gave no such state back at the usual k-point, with its atoms held. A DX centre isn't ruled out.", "These further numbers aren't settled. A state at a charge of 0 isn't counted, since some of the charge is in a band. If it is counted, then by HSE06's own states, at +1 and 0, (+1/0) lies 0.48 eV inside the conduction band. The energy of so spread an electron depends on the cell. At its one k-point, the perfect crystal's lowest empty level lies 0.84 eV above the conduction-band bottom, and the electron gains up to 0.13 eV by exchange with itself."]}, "run_times": {"this_property": ["Our DFT code, r²SCAN single point (8 atoms, 4×4×4 k-mesh): 8 s on 4 vCPUs (AMD EPYC).", "Our DFT code, HSE06 single point with band energies (8 atoms, 5×5×5 k-mesh, bands at 1 k-point): 57 s on 16 vCPUs (AMD EPYC).", "Our DFT code, r²SCAN single point with band energies (8 atoms, 128 k-points, bands at 4 k-points): 10 s on 4 vCPUs (AMD EPYC).", "Our DFT code, r²SCAN DFPT Γ-point phonons, permittivity and Born charges with their ground state (8 atoms, 128 k-points, further k-points of its own for the field's response): 43 s on 16 vCPUs (AMD EPYC).", "pydefect, finite-size charge corrections, 12 runs: 2 to 3 s each on 4 vCPUs (AMD EPYC), summing to 32 s.", "Its runs, timed or not, include those on the perfect crystal, and the semilocal search for the defect's structures."]}}